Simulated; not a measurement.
{"formula": "LaGe3N5", "space_group": "P2_12_12_1", "property": "refractive index and optical absorption", "method": {"name": "r²SCAN by independent particles, moved to HSE06's gap, without excitons, local fields, phonons or spin–orbit coupling", "program": "dft", "known_error": "In our tests on 54 crystals with direct gaps over 1.2 eV, it missed the refractive index measured below the gap by 3% on average, while Abbe numbers were about a quarter too high, and absorption near the edge was often only half the measured."}, "notes": ["r²SCAN misplaces the f levels of La, so the transitions from or to them are unreliable.", "The onsets share the error of HSE06's gap. In our tests on 150 semiconductors to which it gave 1 to 4 eV, HSE06 missed the measured gap by 0.3 eV on average, and was up to about 1 eV too narrow in ionic ones.", "The remaining notes are on the crystal's structure and ground state.", "The gap in r²SCAN is typically 20 to 30% too narrow, by our tests."], "values": {"refractive_index_at_long_wavelengths": 2.26, "electronic_permittivity": 5.13, "refractive_index_at_589_nm": 2.33, "refractive_index_at_589_nm_by_polarisation": {"along a": 2.34, "along b": 2.32, "along c": 2.33}, "birefringence_at_long_wavelengths": 0.019, "birefringence_at_589_nm": 0.019, "abbe_number": 26, "onset_of_direct_absorption_at_1_per_μm_eV": 4.14, "onset_above_band_gap_eV": 0.18, "onset_of_direct_absorption_at_10_per_μm_eV": 4.87, "direct_absorption_at_589_nm_per_μm": 0, "efficiency_of_an_ideal_solar_cell_0.5_μm_thick_by_direct_absorption_percent": 0.0}, "structure": {"cell": {"a": 4.995, "b": 8.23, "c": 11.803}, "sites": [["La", "4a", 0.0061, 0.0539, 0.179], ["Ge", "4a", 0.0023, 0.2911, 0.5831], ["Ge", "4a", 0.028, 0.1629, 0.8352], ["Ge", "4a", 0.0403, 0.4634, 0.0383], ["N", "4a", 0.0739, 0.3543, 0.9074], ["N", "4a", 0.1724, 0.3801, 0.1703], ["N", "4a", 0.1926, 0.2073, 0.6996], ["N", "4a", 0.202, 0.9804, 0.9012], ["N", "4a", 0.2332, 0.6435, 0.9813]], "relaxed_in": "r²SCAN", "starting_structure": "a guess, made by putting other elements into another crystal's structure, and relaxing or resizing it with learned potentials"}, "ground_state": {"method": "r²SCAN", "program": "dft", "energy_above_hull_meV_per_atom": 0, "magnetic_order": "none"}, "notes_on_the_results": {"notes": ["Every transition is moved up by 0.87 eV, which makes the least direct gap 3.96 eV, as in HSE06. That is also its band gap.", "The transition across r²SCAN's least direct gap, at Γ, is allowed: its Kane energy 2|p|²/m is 1.73 eV, as a mean over polarisations (0.00 along a, 5.2 along b and 0.00 along c).", "Some polarisation reaches 1 per μm at 3.99 eV, and at 4.35 eV all of them do, a spread of 0.36 eV. By axis, it is first reached at 4.17 eV along a, 3.99 eV along b and 4.35 eV along c.", "Up to 11 eV, the mean ε₂, smoothed by 0.1 eV, has a peak of 7.0 at 7.6 eV."]}, "run_times": {"this_property": ["HSE06 single point with band energies (36 atoms, 18 k-points, bands at 6 k-points): 46 s on 16 vCPUs (AMD EPYC).", "r²SCAN single point with independent-particle optics (36 atoms, 36 k-points, 18-point k-mesh for the optics, 309 bands, k·p interpolation between the k-points): 3.7 min on 4 vCPUs (AMD EPYC).", "r²SCAN single point with independent-particle optics (36 atoms, 36 k-points, 1 k-point for the optics, 104 empty bands): 1.7 min on 4 vCPUs (AMD EPYC).", "Together these used 34 vCPU-minutes."]}}